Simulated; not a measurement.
{"subject": "Diffusion of one Ru adatom at a close-packed step of Ir(100)", "series": ["Adatoms at a close-packed step of Ir(100), in which the adatom changes", "Ru adatoms at a close-packed step of metals' fcc (100) faces, in which the substrate's metal changes"], "substrate": "The cell has Ir₈₀ and one adatom, in 10.84 × 12.42 Å at 84°, and is 23.5 Å high. It was cut from the fcc crystal (a = 3.834 Å in r²SCAN+rVV10), with close-packed rows along x, and its lowest 40 atoms are held. The slab is the vicinal (9 1 1) face, whose straight steps have no kinks and lie only four or five rows apart. The clean slab was relaxed in each semilocal method, also from one random shake, which found nothing lower by over 0.02 eV. No other reconstruction was tried, whatever the real face does.", "method": {"r²SCAN+rVV10": "Plane-wave PAW in the DFT code, with a cutoff of 570 eV (the middle of a smooth one), 3 × 3 k-points centred on Γ, Gaussian smearing of 0.15 eV extrapolated to zero, and a dipole correction. Spin is collinear, with a free moment. Each site and saddle is converged to 0.03 eV/Å on DFT's own forces, and each saddle's DFT curvature along its path is negative or nearly zero, unless a doubt says otherwise. Forces had an SCF tolerance of 1e-6 eV an atom, which is looser than the default. Each energy had the default, and the program's search for lower electronic states.", "PBEsol": "Converged in the same way at its own lattice constant (-0.1%), with a cutoff of 420 eV. Its points began at r²SCAN+rVV10's, and it had no search of its own for other sites or paths.", "RPBE": "Converged in the same way at its own lattice constant (+1.4%), with a cutoff of 420 eV. Its points began at r²SCAN+rVV10's, and it had no search of its own for other sites or paths.", "search": "The learned potential PET-MAD-S v1.6.0 and then PET-OMat-S v1.0.0, corrected to this case's 37 r²SCAN+rVV10 points, proposed the structures. From 25 unlike places it found 5 sites and traced 5 paths between sites, and 3 exchanges with one surface atom, of which DFT followed the lowest if it came within about 0.6 eV of the hops. Every energy here is DFT's, but which sites a saddle joins, and the stability of each point in other directions, rest on that corrected potential.", "left_out": "The energies have no zero-point or thermal part, and no spin–orbit coupling. The cell is neutral, and the surface has no defects but those named."}, "known_errors": ["Against 5 measured barriers along steps, r²SCAN+rVV10's median error is 35% (0.27 eV), and against 10 measured Ehrlich–Schwoebel barriers it is 0.15 eV (120% of their mean size), with 0.68 eV the worst. PBEsol's are 39% and 136%, and RPBE's 30% and 98%. Always guessing the median measured value would err by 18% and 0.05 eV (44%), so both miss our marks. It was noticed afterwards that one measured descent probably counts from a trap at the step's brink. Counted so, r²SCAN+rVV10's median error falls to 0.10 eV (85%), which still misses. Real steps have kinks, at which descent can be easier. On flat faces, mostly of metals, r²SCAN+rVV10's barriers have a median error of 26% against 87 measurements, which misses our mark of 20%.", "Against 26 measured adsorption energies of metal atoms, nearly all on metals, r²SCAN+rVV10's median error is 26% (0.53 eV; always guessing the measured median gives 15%), and it binds too strongly in 21. That misses our mark of 10%.", "A harder search from other starts, begun on another potential, was made for 7 random cases of this sort (1 slower one had not ended, and may do worse). It changed none of 27 barriers by over 0.03 eV, and 1 more had a value in only one of the searches. Rearranged structures are only met by chance, and it met one over 0.1 eV below the usual search's lowest in none of those cases.", "In 4 random cases at steps, one more layer with a finer k-mesh and more vacuum changed barriers by a mean of 0.02 eV (4% of their mean size) and at most 0.05 eV, and adsorption energies by a mean of 0.01 eV (1% or less of their mean size) and at most 0.01 eV. It changed one case's Ehrlich–Schwoebel barriers by more, from +0.09 to -0.06 eV by a hop, and from -0.07 to -0.16 by exchange. Wider terraces weren't tried. "], "meanings": "An adsorption energy is from the clean slab and the free atom, and is negative where the atom binds. The terrace's hop runs along the step, between the first and second rows behind the edge's own. A barrier for descending counts from the lowest site at the brink, or from the terrace's if the brink has none. An Ehrlich–Schwoebel barrier is the descent's saddle less that of the terrace's hop. In an exchange the adatom takes the place of an atom of the edge, and pushes it out to the step's foot. Exchange on the terrace and along the foot isn't covered, though on some (100) faces it is the terrace's easier move.", "energies_eV": {"barrier for hopping on the terrace": {"r²SCAN+rVV10": 1.154, "PBEsol": 1.107, "RPBE": 1.01}, "barrier for hopping along the step's foot": {"r²SCAN+rVV10": 0.935, "PBEsol": 1.117, "RPBE": 0.949}, "barrier for descending by a hop": {"r²SCAN+rVV10": 1.491, "PBEsol": 1.595, "RPBE": 1.311}, "Ehrlich–Schwoebel barrier, by a hop": {"r²SCAN+rVV10": 0.414, "PBEsol": 0.519, "RPBE": 0.337}, "barrier for descending by exchange": {"r²SCAN+rVV10": 1.32, "PBEsol": 1.297, "RPBE": 1.153}, "Ehrlich–Schwoebel barrier, by exchange": {"r²SCAN+rVV10": 0.243, "PBEsol": 0.221, "RPBE": 0.178}, "energy at the step's foot, from the terrace": {"r²SCAN+rVV10": -0.302, "PBEsol": -0.438, "RPBE": -0.256}, "adsorption energy at the step's foot": {"r²SCAN+rVV10": -6.475, "PBEsol": -7.328, "RPBE": -5.648}}, "agreement_between_methods": ["The barrier for hopping along the step's foot spans 0.182 eV among these 3 methods, or 18% of their mean size.", "The adsorption energy at the step's foot spans 1.680 eV among these 3 methods, or 26% of their mean size.", "Of descent by a hop and descent by exchange, descent by exchange is lower in r²SCAN+rVV10, PBEsol and RPBE.", "They agree on the sign of each energy that more than one of them gives."], "rates_per_second": {"about": "At 25, 100, 250 and 400 °C, for crossing one copy of that saddle from the site that its barrier counts from, by transition-state theory with no tunnelling or recrossing. Every method takes r²SCAN+rVV10's prefactors, which treat the adatom alone, on a held slab, as a quantum harmonic oscillator. The prefactors haven't been checked against measurements, and an error of 0.1 eV in a barrier changes a rate 49-fold at 25 °C and 5.6-fold at 400 °C.", "hopping on the terrace": {"prefactor": "3.1e12, 3.1e12, 3.1e12, 3.1e12 (from vibrations of 3.8, 3.8 and 5.7 THz at the site, and 4.8 and 5.6 THz across the saddle)", "r²SCAN+rVV10": "9.7e-8, 8.1e-4, 2.4e1, 7.1e3", "PBEsol": "6.0e-7, 3.5e-3, 6.7e1, 1.6e4", "RPBE": "2.6e-5, 7.1e-2, 5.8e2, 8.5e4", "fastest_over_slowest": "2.7e2, 88, 24, 12"}, "hopping along the step's foot": {"prefactor": "6.5e12, 6.4e12, 6.4e12, 6.3e12 (from vibrations of 4.2, 4.2 and 5.8 THz at the site, and 2.8 and 5.7 THz across the saddle)", "r²SCAN+rVV10": "1.0e-3, 1.5e0, 6.3e3, 6.3e5", "PBEsol": "8.5e-7, 5.3e-3, 1.1e2, 2.8e4", "RPBE": "5.9e-4, 9.8e-1, 4.6e3, 5.0e5", "fastest_over_slowest": "1.2e3, 2.9e2, 57, 23"}, "descending by a hop": {"prefactor": "3.2e12, 3.2e12, 3.2e12, 3.2e12 (from vibrations of 3.6, 3.8 and 5.8 THz at the site, and 4.1 and 5.9 THz across the saddle)", "r²SCAN+rVV10": "2.0e-13, 2.3e-8, 1.4e-2, 2.2e1", "PBEsol": "3.5e-15, 9.2e-10, 1.4e-3, 3.7e0", "RPBE": "2.2e-10, 6.3e-6, 7.5e-1, 4.9e2", "fastest_over_slowest": "6.3e4, 6.9e3, 5.4e2, 1.3e2"}, "descending by exchange": {"prefactor": "3.1e12, 3.1e12, 3.1e12, 3.1e12 (assumed to be that for hopping on the terrace, so these rates may be tenfold off or more)", "r²SCAN+rVV10": "1.5e-10, 4.6e-6, 6.0e-1, 4.1e2", "PBEsol": "3.7e-10, 9.4e-6, 9.9e-1, 6.0e2", "RPBE": "1.0e-7, 8.3e-4, 2.4e1, 7.2e3", "fastest_over_slowest": "6.7e2, 1.8e2, 41, 18"}}, "sites_and_saddles_in_r²SCAN+rVV10": {"terrace site": {"nearest_neighbours_A": "4 Ir at 2.52", "distance_beyond_the_edge's_row_A": -4.01, "height_over_the_edge's_row_A": 1.74, "most_displaced_atom_of_the_slab": "Ir, by 0.07 Å", "adatom's_Bader_charge_e": 0.31, "adatom's_Hirshfeld_moment_muB": 1.94, "cell's_moment_muB": 2.73, "change_in_the_work_function_eV": -0.44, "atoms_around_the_adatom_A": "Ru 0.00 0.00 0.00; Ir -1.38 1.59 -1.38; Ir 1.38 1.59 -1.38; Ir 1.37 -1.13 -1.79; Ir -1.37 -1.13 -1.79; Ir 0.00 0.49 -3.45"}, "saddle on the terrace": {"energy_over_the_terrace_site_eV": 1.154, "nearest_neighbours_A": "2 Ir at 2.35", "distance_beyond_the_edge's_row_A": -4.02, "height_over_the_edge's_row_A": 1.93, "most_displaced_atom_of_the_slab": "Ir, by 0.20 Å", "adatom's_Bader_charge_e": 0.32, "adatom's_Hirshfeld_moment_muB": 2.26, "cell's_moment_muB": 2.54, "change_in_the_work_function_eV": -0.51, "adatom's_rough_share_of_the_motion_along_the_path": 0.98, "atoms_around_the_adatom_A": "Ru 0.00 0.00 0.00; Ir 0.00 1.77 -1.54; Ir 0.00 -1.23 -2.01; Ir -2.71 -1.08 -2.01; Ir 2.71 -1.08 -2.01; Ir -2.71 1.61 -1.62; Ir 2.72 1.61 -1.62; Ir -1.34 0.52 -3.61; Ir 1.34 0.52 -3.61"}, "site at the brink": {"energy_over_the_terrace_site_eV": 0.077, "nearest_neighbours_A": "2 Ir at 2.52, 2 Ir at 2.55", "distance_beyond_the_edge's_row_A": -1.33, "height_over_the_edge's_row_A": 1.72, "most_displaced_atom_of_the_slab": "Ir, by 0.07 Å", "adatom's_Bader_charge_e": 0.29, "adatom's_Hirshfeld_moment_muB": 1.97, "cell's_moment_muB": 2.35, "change_in_the_work_function_eV": -0.46, "atoms_around_the_adatom_A": "Ru 0.00 0.00 0.00; Ir 1.38 -1.11 -1.79; Ir -1.38 -1.11 -1.79; Ir -1.38 1.57 -1.46; Ir 1.38 1.57 -1.46; Ir 0.00 0.50 -3.47"}, "saddle of the descent by a hop": {"energy_over_the_terrace_site_eV": 1.568, "nearest_neighbours_A": "2 Ir at 2.37", "distance_beyond_the_edge's_row_A": 0.92, "height_over_the_edge's_row_A": 1.74, "most_displaced_atom_of_the_slab": "Ir, by 0.12 Å", "adatom's_Bader_charge_e": 0.31, "adatom's_Hirshfeld_moment_muB": 2.48, "cell's_moment_muB": 2.61, "change_in_the_work_function_eV": -0.63, "adatom's_rough_share_of_the_motion_along_the_path": 0.98, "atoms_around_the_adatom_A": "Ru 0.00 0.00 0.00; Ir 1.44 -0.62 -1.78; Ir -1.44 -0.62 -1.78; Ir 0.00 1.02 -3.30; Ir 0.00 -1.71 -3.82; Ir 1.36 -3.29 -2.22; Ir -1.36 -3.29 -2.22"}, "saddle of the descent by exchange": {"energy_over_the_terrace_site_eV": 1.397, "nearest_neighbours_A": "1 Ir at 2.33, 2 Ir at 2.41, 1 Ir at 2.77", "distance_beyond_the_edge's_row_A": -0.6, "height_over_the_edge's_row_A": 0.89, "most_displaced_atom_of_the_slab": "Ir, by 1.51 Å, with its neighbours 1 Ru at 2.33, 1 Ir at 2.45, 1 Ir at 2.58, 1 Ir at 2.74 Å", "adatom's_Bader_charge_e": 0.36, "adatom's_Hirshfeld_moment_muB": 1.31, "cell's_moment_muB": 1.98, "change_in_the_work_function_eV": -0.21, "adatom's_rough_share_of_the_motion_along_the_path": 0.69, "atoms_around_the_adatom_A": "Ru 0.00 0.00 0.00; Ir -1.14 2.02 -0.14; Ir 2.16 0.73 -0.75; Ir -0.73 -2.01 -1.12; Ir 0.63 -0.32 -2.68; Ir 2.02 -1.95 -1.12; Ir 0.66 2.41 -2.18; Ir -2.06 -0.34 -2.73; Ir -3.34 0.82 -0.76; Ir -2.08 2.42 -2.38; Ir -3.41 -1.92 -1.13"}, "site at the step's foot": {"energy_over_the_terrace_site_eV": -0.302, "nearest_neighbours_A": "2 Ir at 2.53, 2 Ir at 2.57, 1 Ir at 2.72", "distance_beyond_the_edge's_row_A": 2.75, "height_over_the_edge's_row_A": -0.06, "most_displaced_atom_of_the_slab": "Ir, by 0.06 Å", "adatom's_Bader_charge_e": 0.35, "adatom's_Hirshfeld_moment_muB": 1.78, "cell's_moment_muB": 1.99, "change_in_the_work_function_eV": -0.22, "atoms_around_the_adatom_A": "Ru 0.00 0.00 0.00; Ir 1.39 -1.07 -1.81; Ir -1.39 -1.08 -1.81; Ir -1.37 1.59 -1.47; Ir 1.37 1.59 -1.47; Ir 0.00 -2.70 -0.34; Ir 0.00 0.55 -3.56; Ir 2.73 -2.74 -0.34; Ir -2.73 -2.75 -0.34"}, "saddle along the step's foot": {"energy_over_the_terrace_site_eV": 0.633, "nearest_neighbours_A": "1 Ir at 2.43, 1 Ir at 2.61, 1 Ir at 2.70, 1 Ir at 2.79", "distance_beyond_the_edge's_row_A": 2.38, "height_over_the_edge's_row_A": 0.35, "most_displaced_atom_of_the_slab": "Ir, by 0.17 Å", "adatom's_Bader_charge_e": 0.41, "adatom's_Hirshfeld_moment_muB": 2.38, "cell's_moment_muB": 2.99, "change_in_the_work_function_eV": -0.29, "adatom's_rough_share_of_the_motion_along_the_path": 0.98, "atoms_around_the_adatom_A": "Ru 0.00 0.00 0.00; Ir -0.23 -0.68 -2.32; Ir 1.14 -2.25 -0.68; Ir -0.22 1.99 -1.81; Ir -1.56 -2.22 -0.67; Ir 2.52 -0.63 -2.17; Ir 2.49 2.02 -1.86; Ir -2.96 -0.63 -2.18; Ir -2.94 2.01 -1.87; Ir 1.14 0.98 -3.90"}}, "clean_surface": {"work_function_eV": {"r²SCAN+rVV10": 5.59, "PBEsol": 5.56, "RPBE": 5.28}}, "free_atom": {"moment_muB": {"r²SCAN+rVV10": 4.0, "PBEsol": 4.0, "RPBE": 4.0}}, "notes_on_the_results": {"doubts": ["The methods give the adatom unlike spins at its lowest site, with 1.8 μB in r²SCAN+rVV10, 0.0 μB in PBEsol and 0.9 μB in RPBE."]}, "run_times": ["r²SCAN+rVV10 relaxation of a bulk metal in the DFT code (1 atoms): 12 s on 8 vCPUs (AMD EPYC).", "r²SCAN+rVV10 relaxation of a clean slab (80 atoms): 917 s on 16 vCPUs (AMD EPYC).", "search for sites and paths on the learned potential PET-MAD-S v1.6.0 (81 atoms): 527 s on 8 vCPUs (AMD EPYC).", "r²SCAN+rVV10 single points that steer the search in the DFT code, 8 runs (81 atoms): 305 to 1,205 s each on 16 vCPUs (AMD EPYC, AMD EPYC 9755, Intel Xeon).", "search for sites and paths on the learned potential PET-OMat-S v1.0.0, corrected to the DFT points so far, 5 runs (81 atoms): 139 to 371 s each on 8 vCPUs (AMD EPYC, Intel Xeon).", "r²SCAN+rVV10 points that settle a minimum, and its search for lower states, in the DFT code, 3 runs (81 atoms): 1,229 to 2,341 s each on 16 vCPUs (AMD EPYC, Intel Xeon).", "r²SCAN+rVV10 points that settle a saddle, and its search for lower states, in the DFT code, 2 runs (81 atoms): 1,769 to 2,534 s each on 16 vCPUs (AMD EPYC).", "r²SCAN+rVV10 points that settle a saddle, and its search for lower states, in the DFT code, 3 runs (81 atoms): 65 to 91 s each on one H100.", "r²SCAN+rVV10 points that settle a minimum, and its search for lower states, in the DFT code (81 atoms): 58 s on one H100.", "r²SCAN+rVV10 single point of a clean slab, with the search for lower states, in the DFT code (80 atoms): 865 s on 16 vCPUs (AMD EPYC).", "r²SCAN+rVV10 states of a free atom in the DFT code (1 atoms): 60 s on 8 vCPUs (AMD EPYC).", "r²SCAN+rVV10 single points for the adatom's vibrations in the DFT code, 5 runs (81 atoms): 1,146 to 3,875 s each on 16 vCPUs (AMD EPYC, Intel Xeon, Intel Xeon 6975P-C).", "r²SCAN+rVV10 single points for the adatom's vibrations in the DFT code (81 atoms): 67 s on one H100.", "PBEsol relaxation of a bulk metal in the DFT code (1 atoms): 8 s on 8 vCPUs (AMD EPYC).", "PBEsol relaxation of a clean slab, 2 runs (80 atoms): 46 to 311 s each on 16 vCPUs (AMD EPYC).", "PBEsol single point of a clean slab, with the search for lower states, in the DFT code (80 atoms): 323 s on 16 vCPUs (AMD EPYC).", "PBEsol states of a free atom in the DFT code (1 atoms): 14 s on 8 vCPUs (AMD EPYC).", "PBEsol points that settle a minimum, and its search for lower states, in the DFT code, 3 runs (81 atoms): 515 to 819 s each on 16 vCPUs (Intel Xeon, Intel Xeon 6975P-C).", "PBEsol points that settle a saddle, and its search for lower states, in the DFT code, 2 runs (81 atoms): 584 to 1,619 s each on 16 vCPUs (AMD EPYC, Intel Xeon 6975P-C).", "PBEsol points that settle a saddle, and its search for lower states, in the DFT code, 2 runs (81 atoms): 45 to 66 s each on one H100.", "RPBE relaxation of a bulk metal in the DFT code (1 atoms): 9 s on 8 vCPUs (AMD EPYC).", "RPBE relaxation of a clean slab, 2 runs (80 atoms): 50 to 303 s each on 16 vCPUs (AMD EPYC).", "RPBE single point of a clean slab, with the search for lower states, in the DFT code (80 atoms): 371 s on 16 vCPUs (AMD EPYC).", "RPBE states of a free atom in the DFT code (1 atoms): 16 s on 8 vCPUs (AMD EPYC).", "RPBE points that settle a minimum, and its search for lower states, in the DFT code, 3 runs (81 atoms): 399 to 1,093 s each on 16 vCPUs (AMD EPYC, Intel Xeon).", "RPBE points that settle a saddle, and its search for lower states, in the DFT code, 2 runs (81 atoms): 615 to 718 s each on 16 vCPUs (AMD EPYC, Intel Xeon).", "RPBE points that settle a saddle, and its search for lower states, in the DFT code, 2 runs (81 atoms): 56 to 67 s each on one H100."]}